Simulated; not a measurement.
{"formula": "Ca2CuAu", "space_group": "Amm2", "property": "electric field gradients and quadrupole couplings", "method": {"name": "r²SCAN", "program": "dft", "known_error": "These runs use's own PAW data, which differ from the ground state's."}, "notes": ["The gradients are for atoms at rest. Vzz is the tensor's principal value of largest size. A coupling is the size of eQVzz/h, for the isotope's tabulated quadrupole moment Q (Stone, IAEA, INDC(NDS)-0833, 2021). A site's number counts its element's sites in the structure's order.", "Spin–orbit coupling is left out, which can move the gradients at and beside Au. In our tests it moved some heavy elements' by next to nothing, and Bi's in Bi₂Se₃ by over half."], "caution": "Some of these results are doubtful; see the notes after them.", "structure": {"cell": {"a": 4.386, "b": 4.126, "c": 10.823}, "sites": [["Ca", "2a", 0, 0, 0], ["Ca", "2b", 0.5, 0, 0.2843], ["Cu", "2a", 0, 0, 0.7076], ["Au", "2b", 0.5, 0, 0.5744]], "relaxed_in": "r²SCAN", "starting_structure": "a calculated one from the Open Quantum Materials Database"}, "values": {"sites": {"Ca1": {"Vzz_1e21_V_per_m2": 1.14, "asymmetry": 0.59, "isotope": "43Ca", "quadrupole_coupling_size_MHz": 1.12, "highest_NQR_line_MHz": 0.232}, "Ca2": {"Vzz_1e21_V_per_m2": 0.82, "asymmetry": 0.62, "isotope": "43Ca", "quadrupole_coupling_size_MHz": 0.804, "highest_NQR_line_MHz": 0.165}, "Cu": {"Vzz_1e21_V_per_m2": -3.52, "asymmetry": 0.84, "isotope": "63Cu", "quadrupole_coupling_size_MHz": 18.7, "highest_NQR_line_MHz": 10.4}, "Au": {"Vzz_1e21_V_per_m2": 15.7, "asymmetry": 0.71, "Vzz_axis": "along b", "isotope": "197Au", "quadrupole_coupling_size_MHz": 207, "highest_NQR_line_MHz": 112}}}, "ground_state": {"method": "r²SCAN", "program": "dft", "energy_above_hull_meV_per_atom": 20, "magnetic_order": "none"}, "notes_on_the_results": {"notes": ["By Löwdin's projections in the DFT code, Au's d orbitals hold 9.70 electrons, and dxy + dx²−y² − (dxz + dyz)/2 − dz² is −0.01, with z along the axis of Vzz. These counts move charge from anions to cations, so they compare only between sites with like neighbours, and to about 0.03 electron. A positive imbalance makes Vzz more positive, but uneven p orbitals, which aren't counted, often outweigh it.", "The gradient at Au is less sure than the known error says. Those of linear gold(I) were 11 to 38% too small, and those of square-planar gold(III) up to 1.9 mm/s off, most of all where the measured one is near zero.", "At Ca1, Ca2 and Cu, a coarser mesh of k-points may change the gradient by up to a quarter, or by 0.04 × 10²¹ V/m² where it is small.", "Where the asymmetry is near 1, Vzz's sign and axis say little."]}, "run_times": {"this_property": ["r²SCAN single point with electric field gradients (4 atoms, 10,880 k-points): 3.0 min on 4 vCPUs (Intel Xeon).", "r²SCAN single point with electric field gradients on a coarser k-mesh as a check (4 atoms, 4,200 k-points): 99 s on 4 vCPUs (Intel Xeon).", "r²SCAN single point (4 atoms, 2,112 k-points): 51 s on 4 vCPUs (AMD EPYC).", "Together these used 22 vCPU-minutes."]}}